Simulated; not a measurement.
{"material": "amorphous Zr₀.₆Si₀.₄O₂ on monolayer WS₂", "family": "amorphous insulators on monolayer channels", "design": {"channel": "WS2", "host": "Zr", "guest": "Si", "share": 0.4, "nitrogen": 0}, "what": "one periodic stack of amorphous Zr₀.₆Si₀.₄O₂ and monolayer WS₂, with two interfaces", "formula": "W12Zr24H8O84S24Si16", "method": "A stack is periodic, with one perfect trigonal prismatic sheet of 12 formula units between the two faces of a film of the insulator. The film was melted and quenched alone by the learned potential PET-MAD, with every mass set to 25 u, and four hydrogens on each face, which extra anions balance (two H₂O in an oxide). Restraints kept it within 21 Å, the anions apart, and each hydrogen on an anion near its face. That potential, with D3's dispersion, laid the sheet on the film and set the stack's height. Then r²SCAN+rVV10 relaxed its atoms for up to about eight steps at Γ, and r²SCAN at one other k-point lined up the sheet and the film's middle by the potentials at their atoms. The insulator's edges are medians over 6 cells of the glass alone, which PET-MAD quenched and r²SCAN relaxed. They are from PBE0 with 1/ε∞ of exact exchange, in one snapshot of PET-MAD's zero-point and 300 K vibrations. The sheet is cut from the 2H crystal, as r²SCAN+rVV10 relaxes that. Its edges are the free sheet's in HSE06, each moved as spin–orbit coupling moves r²SCAN's. The code is our DFT code, but for the crystal, the spin–orbit shifts and the glass's ε∞, which are VASP's.", "check_against_measurements": {"summary": "This method failed its check, against 20 barriers for holes by photoemission on MoS₂ and WS₂ of one or more layers. A change of insulator was 1.31 eV off (root mean square), where 0.5 was allowed and predicting no change gives 1.28. The values were 1.0 eV off, and the worst, one each of TiO₂ and ZnO, 2.5 eV. Three changes of channel on silica were 0.95 eV off, against 0.57. Six conduction edges by internal photoemission were from 0.4 eV too low to 1.4 eV too high. These figures are from before hydrogen was tethered to the anions in the melt. The channel's gap, which the barrier for electrons subtracts, is unchecked, as are the density, the permittivity and the bonds.", "properties": {}}, "caveats": ["The barriers rest on the dipoles of the film's faces, which the potential and the assumed amount of hydrogen set, and the standard errors leave that out. The potential feels no long-range field, and nothing keeps a film unpolarised. So a stack's barriers are for the film's middle, between faces whose own can differ by 2 eV. An insulator that is grown on a sheet may meet it quite differently, and its screening of the sheet's gap isn't included.", "A stack has a gap if r²SCAN gives it over 0.3 eV at its one k-point. The others are averaged in, and the mean is unsound if they are the majority.", "By our own rule, a cell is partly crystallised if its cations' strongest Bragg peak is over half a perfect crystal's. Glassy ones have 0.15 to 0.4 of it, and some lie between.", "The hybrid's gaps of these glasses can miss those of real films by about 2 eV either way. Silica's is 9.9 eV against a measured 8.9 (Afanas'ev and Stesmans, 2000).", "The quick quench leaves defects in some films, such as molecules of water, or silicon with under four anions."], "against_photoemission": "This very pair wasn't compared. In the check's ZrO₂ on monolayer WS₂, the barrier for holes is 0.57 eV below one group's measured value. This design may miss by another amount.", "this_stack": {"electron_barrier_ev": 2.621, "hole_barrier_ev": 2.014, "r2scan_gap_at_one_k_point_ev": 2.506}, "mean_of_all_stacks": {"electron_barrier_ev": 1.64, "hole_barrier_ev": 2.997, "percent_with_a_gap": 100.0}, "partly_crystallised": false, "strongest_bragg_peak_of_the_cations": 0.221, "closest_pair_across_without_hydrogen": {"atoms": "S–O", "angstrom": 3.07}, "hydrogens_on_no_anion": 0, "oxygens_with_two_or_more_hydrogens": 1, "silicons_with_under_four_anions": 0, "quench_ps": 13.8, "structure_from_learned_potential": {"lattice_angstrom": [[10.97, 0.0, 0.0], [-5.485, 9.5, 0.0], [0.0, 0.0, 27.525]], "sites_fractional": [["W", 0.1604, 0.6643, 0.0532], ["S", 0.8261, 0.3309, 0.9978], ["S", 0.8271, 0.3316, 0.1093], ["W", 0.3267, 0.9974, 0.0535], ["S", 0.9934, 0.6641, 0.9966], ["S", 0.9936, 0.6643, 0.1101], ["W", 0.16, 0.1637, 0.0537], ["S", 0.8272, 0.8311, 0.9968], ["S", 0.8262, 0.8302, 0.1101], ["W", 0.3259, 0.4966, 0.053], ["S", 0.9937, 0.1642, 0.9969], ["S", 0.9936, 0.1648, 0.1105], ["W", 0.4936, 0.8314, 0.0533], ["S", 0.1592, 0.4968, 0.9966], ["S", 0.1606, 0.4979, 0.11], ["W", 0.4933, 0.3303, 0.0536], ["S", 0.1602, 0.9976, 0.9967], ["S", 0.1602, 0.9974, 0.1104], ["W", 0.6607, 0.664, 0.0532], ["S", 0.3264, 0.3301, 0.9967], ["S", 0.3268, 0.3317, 0.1101], ["W", 0.8271, 0.9977, 0.0537], ["S", 0.4935, 0.664, 0.9965], ["S", 0.493, 0.6636, 0.1091], ["W", 0.6587, 0.1628, 0.0537], ["S", 0.3273, 0.8311, 0.9965], ["S", 0.3274, 0.8308, 0.1101], ["W", 0.8268, 0.4988, 0.0534], ["S", 0.4934, 0.1639, 0.9968], ["S", 0.4932, 0.1641, 0.1104], ["W", 0.9938, 0.831, 0.0535], ["S", 0.6601, 0.4972, 0.9967], ["S", 0.6601, 0.498, 0.1101], ["W", 0.9944, 0.3306, 0.0535], ["S", 0.6607, 0.9977, 0.9968], ["S", 0.6596, 0.9969, 0.1103], ["O", 0.5458, 0.2875, 0.6284], ["Si", 0.555, 0.7118, 0.2739], ["Si", 0.1367, 0.5455, 0.4976], ["O", 0.9167, 0.0977, 0.4419], ["O", 0.4374, 0.7175, 0.3082], ["Zr", 0.6128, 0.1121, 0.3815], ["O", 0.9513, 0.4295, 0.6381], ["O", 0.7873, 0.7444, 0.4903], ["O", 0.4527, 0.3509, 0.5505], ["O", 0.008, 0.4704, 0.4563], ["Zr", 0.6003, 0.458, 0.3296], ["O", 0.9471, 0.9352, 0.7777], ["O", 0.6832, 0.0656, 0.3133], ["O", 0.0787, 0.5235, 0.5539], ["O", 0.6446, 0.8864, 0.6146], ["O", 0.9209, 0.0582, 0.3345], ["O", 0.5471, 0.9076, 0.4018], ["O", 0.6808, 0.8875, 0.7775], ["Zr", 0.0322, 0.2858, 0.8431], ["O", 0.6775, 0.9333, 0.4908], ["O", 0.3749, 0.0312, 0.6298], ["O", 0.2078, 0.7141, 0.4878], ["Zr", 0.3588, 0.7683, 0.3638], ["O", 0.8618, 0.1206, 0.25], ["Zr", 0.783, 0.278, 0.2874], ["O", 0.8421, 0.1343, 0.6119], ["Zr", 0.0267, 0.434, 0.3792], ["O", 0.7626, 0.5077, 0.453], ["O", 0.3805, 0.9653, 0.3484], ["Si", 0.2116, 0.8648, 0.4841], ["O", 0.2281, 0.467, 0.4944], ["Zr", 0.5785, 0.7643, 0.4474], ["Si", 0.7931, 0.0107, 0.2979], ["O", 0.6307, 0.5996, 0.5796], ["O", 0.9305, 0.0, 0.5368], ["O", 0.2375, 0.1176, 0.571], ["Si", 0.5241, 0.8606, 0.7684], ["O", 0.8152, 0.5184, 0.8299], ["O", 0.1037, 0.3417, 0.6827], ["O", 0.6457, 0.1214, 0.6611], ["O", 0.561, 0.5691, 0.2809], ["Zr", 0.4779, 0.4378, 0.6238], ["O", 0.782, 0.3368, 0.2212], ["O", 0.8882, 0.114, 0.8151], ["O", 0.8178, 0.496, 0.5441], ["O", 0.3375, 0.9796, 0.5162], ["Si", 0.7966, 0.0921, 0.477], ["O", 0.8601, 0.2174, 0.5176], ["O", 0.7912, 0.5822, 0.3516], ["Si", 0.4144, 0.6627, 0.6851], ["O", 0.9824, 0.8882, 0.4059], ["O", 0.9431, 0.6706, 0.7335], ["Si", 0.5062, 0.1488, 0.6614], ["O", 0.4758, 0.1618, 0.4083], ["Si", 0.4485, 0.1045, 0.7731], ["O", 0.2471, 0.2464, 0.4645], ["O", 0.7887, 0.5786, 0.6507], ["Si", 0.8467, 0.0025, 0.7705], ["O", 0.5924, 0.0809, 0.5699], ["O", 0.3404, 0.3372, 0.6817], ["O", 0.3367, 0.6177, 0.8868], ["O", 0.2431, 0.9093, 0.4273], ["O", 0.6168, 0.2892, 0.3099], ["Zr", 0.7404, 0.7726, 0.626], ["O", 0.0623, 0.8536, 0.5014], ["Zr", 0.8815, 0.2629, 0.6908], ["O", 0.1396, 0.3404, 0.387], ["O", 0.4194, 0.7319, 0.8029], ["Zr", 0.7984, 0.3522, 0.49], ["Zr", 0.3307, 0.4306, 0.4261], ["O", 0.3372, 0.5414, 0.7293], ["O", 0.5296, 0.6291, 0.6602], ["O", 0.8852, 0.3778, 0.7429], ["Zr", 0.0431, 0.0858, 0.3923], ["Si", 0.3236, 0.04, 0.388], ["Zr", 0.1512, 0.9516, 0.6245], ["O", 0.8194, 0.2971, 0.3653], ["O", 0.5384, 0.2405, 0.8072], ["O", 0.5267, 0.7345, 0.217], ["Si", 0.7981, 0.6353, 0.7063], ["O", 0.493, 0.5029, 0.8259], ["Zr", 0.4517, 0.1478, 0.556], ["Zr", 0.9784, 0.5549, 0.7896], ["O", 0.12, 0.7491, 0.801], ["Zr", 0.2476, 0.2909, 0.5343], ["O", 0.2291, 0.3397, 0.8682], ["Zr", 0.6378, 0.5064, 0.5132], ["O", 0.0799, 0.2508, 0.5788], ["O", 0.1085, 0.4781, 0.8146], ["O", 0.3199, 0.4497, 0.5905], ["O", 0.9376, 0.3038, 0.8983], ["O", 0.7946, 0.7785, 0.6953], ["O", 0.1475, 0.9473, 0.6939], ["O", 0.6834, 0.741, 0.3963], ["O", 0.1133, 0.76, 0.611], ["Zr", 0.1477, 0.4584, 0.6136], ["O", 0.9971, 0.4165, 0.2998], ["O", 0.5098, 0.5542, 0.474], ["Zr", 0.6253, 0.4445, 0.8029], ["O", 0.3772, 0.6413, 0.4159], ["Si", 0.6691, 0.0436, 0.611], ["O", 0.2873, 0.6301, 0.6489], ["O", 0.4605, 0.4234, 0.3788], ["O", 0.4797, 0.1638, 0.7172], ["Zr", 0.9343, 0.5855, 0.6021], ["O", 0.1519, 0.6328, 0.364], ["O", 0.6647, 0.5169, 0.7362], ["Si", 0.9548, 0.0915, 0.5881], ["Zr", 0.8292, 0.6945, 0.4125], ["Si", 0.2394, 0.3657, 0.716], ["O", 0.865, 0.0924, 0.7214], ["O", 0.2856, 0.0382, 0.7854], ["O", 0.715, 0.1636, 0.4464], ["O", 0.9005, 0.7749, 0.5782], ["O", 0.2284, 0.103, 0.3699], ["O", 0.5983, 0.2875, 0.5067], ["O", 0.5105, 0.998, 0.7785], ["Zr", 0.096, 0.89, 0.7616], ["Si", 0.9215, 0.8464, 0.5246], ["O", 0.9722, 0.9943, 0.6281], ["O", 0.7113, 0.8482, 0.2836], ["Zr", 0.3298, 0.5241, 0.8106], ["O", 0.2032, 0.3183, 0.7721], ["O", 0.4817, 0.8132, 0.7115], ["H", 0.0642, 0.4824, 0.2774], ["H", 0.8198, 0.086, 0.2186], ["H", 0.4482, 0.6576, 0.2011], ["H", 0.7802, 0.3624, 0.1881], ["H", 0.3893, 0.7178, 0.8805], ["H", 0.2771, 0.2894, 0.8598], ["H", 0.3774, 0.5986, 0.9149], ["H", 0.8769, 0.312, 0.9215]]}, "structure_after_r2scan": {"lattice_angstrom": [[10.97, 0.0, 0.0], [-5.485, 9.5, 0.0], [0.0, 0.0, 27.525]], "sites_fractional": [["W", 0.1211, 0.6003, 0.0521], ["S", 0.7863, 0.2664, 0.9956], ["S", 0.7878, 0.2666, 0.1091], ["W", 0.2875, 0.9338, 0.0523], ["S", 0.9543, 0.6001, 0.9951], ["S", 0.9546, 0.6005, 0.1092], ["W", 0.1209, 0.1003, 0.0521], ["S", 0.7879, 0.7672, 0.995], ["S", 0.7877, 0.7673, 0.1092], ["W", 0.2866, 0.4328, 0.0519], ["S", 0.9544, 0.1006, 0.9949], ["S", 0.954, 0.1006, 0.109], ["W", 0.4542, 0.7675, 0.0522], ["S", 0.121, 0.4339, 0.9949], ["S", 0.1208, 0.4335, 0.1091], ["W", 0.4543, 0.2671, 0.0523], ["S", 0.121, 0.9337, 0.9951], ["S", 0.1206, 0.9337, 0.1092], ["W", 0.6218, 0.6005, 0.0521], ["S", 0.2877, 0.2666, 0.995], ["S", 0.2873, 0.2669, 0.1091], ["W", 0.7874, 0.9337, 0.052], ["S", 0.4545, 0.6002, 0.9954], ["S", 0.4537, 0.5994, 0.1085], ["W", 0.6204, 0.0999, 0.0523], ["S", 0.2875, 0.7675, 0.9952], ["S", 0.2876, 0.767, 0.1093], ["W", 0.7876, 0.4337, 0.0523], ["S", 0.4541, 0.1004, 0.9953], ["S", 0.4541, 0.1004, 0.1094], ["W", 0.9543, 0.7671, 0.0521], ["S", 0.6212, 0.4335, 0.9952], ["S", 0.6212, 0.4339, 0.1093], ["W", 0.9544, 0.2674, 0.0519], ["S", 0.6207, 0.9338, 0.9951], ["S", 0.621, 0.9336, 0.1093], ["O", 0.5592, 0.3064, 0.6295], ["Si", 0.5629, 0.7202, 0.2726], ["Si", 0.1466, 0.5621, 0.4976], ["O", 0.9288, 0.118, 0.4413], ["O", 0.4502, 0.7315, 0.3078], ["Zr", 0.6225, 0.1314, 0.3805], ["O", 0.9623, 0.4477, 0.6386], ["O", 0.8001, 0.7609, 0.4912], ["O", 0.4657, 0.3699, 0.5523], ["O", 0.0186, 0.4866, 0.4561], ["Zr", 0.609, 0.4665, 0.3303], ["O", 0.9605, 0.9571, 0.7785], ["O", 0.6913, 0.0781, 0.3135], ["O", 0.0877, 0.5405, 0.5539], ["O", 0.6556, 0.9043, 0.6147], ["O", 0.9267, 0.0662, 0.3329], ["O", 0.5561, 0.9259, 0.4015], ["O", 0.6935, 0.906, 0.7777], ["Zr", 0.0411, 0.3051, 0.8438], ["O", 0.6905, 0.9543, 0.4904], ["O", 0.3866, 0.049, 0.6304], ["O", 0.2175, 0.7306, 0.4876], ["Zr", 0.37, 0.7842, 0.3626], ["O", 0.8657, 0.138, 0.2499], ["Zr", 0.7991, 0.2941, 0.2873], ["O", 0.8539, 0.1526, 0.612], ["Zr", 0.0401, 0.4494, 0.3791], ["O", 0.7721, 0.5251, 0.4533], ["O", 0.3864, 0.9793, 0.3479], ["Si", 0.2231, 0.8821, 0.4845], ["O", 0.2384, 0.484, 0.4949], ["Zr", 0.5866, 0.7844, 0.4475], ["Si", 0.798, 0.0219, 0.2966], ["O", 0.6427, 0.6178, 0.581], ["O", 0.9426, 0.0173, 0.5374], ["O", 0.2506, 0.136, 0.5718], ["Si", 0.5369, 0.8796, 0.7685], ["O", 0.8244, 0.5381, 0.8305], ["O", 0.1158, 0.3614, 0.6829], ["O", 0.6571, 0.1386, 0.6617], ["O", 0.5732, 0.58, 0.2812], ["Zr", 0.4904, 0.4558, 0.6251], ["O", 0.7974, 0.3723, 0.2238], ["O", 0.8972, 0.1324, 0.8167], ["O", 0.8269, 0.514, 0.5446], ["O", 0.3503, 0.9956, 0.5167], ["Si", 0.808, 0.1129, 0.476], ["O", 0.8703, 0.2358, 0.5172], ["O", 0.7987, 0.5942, 0.3525], ["Si", 0.4257, 0.681, 0.6858], ["O", 0.9919, 0.9048, 0.4069], ["O", 0.9522, 0.6892, 0.7351], ["Si", 0.518, 0.1666, 0.662], ["O", 0.4838, 0.1772, 0.4078], ["Si", 0.4614, 0.123, 0.7736], ["O", 0.266, 0.2673, 0.466], ["O", 0.7997, 0.5973, 0.652], ["Si", 0.859, 0.023, 0.7712], ["O", 0.6055, 0.1018, 0.5704], ["O", 0.3518, 0.3545, 0.6828], ["O", 0.3482, 0.6382, 0.8869], ["O", 0.2522, 0.9274, 0.4279], ["O", 0.6283, 0.2957, 0.3131], ["Zr", 0.7522, 0.7915, 0.6271], ["O", 0.0751, 0.8715, 0.5028], ["Zr", 0.8934, 0.284, 0.6914], ["O", 0.1525, 0.3553, 0.3875], ["O", 0.4321, 0.7513, 0.803], ["Zr", 0.8084, 0.3712, 0.4904], ["Zr", 0.3432, 0.4484, 0.4269], ["O", 0.3484, 0.5597, 0.73], ["O", 0.5411, 0.6473, 0.6613], ["O", 0.8975, 0.3975, 0.744], ["Zr", 0.0505, 0.1004, 0.3909], ["Si", 0.3315, 0.055, 0.3877], ["Zr", 0.1623, 0.968, 0.6247], ["O", 0.8346, 0.3124, 0.3638], ["O", 0.5513, 0.2588, 0.8081], ["O", 0.5239, 0.729, 0.2157], ["Si", 0.808, 0.6538, 0.7076], ["O", 0.4995, 0.5184, 0.8279], ["Zr", 0.4634, 0.1653, 0.5558], ["Zr", 0.9896, 0.5753, 0.7911], ["O", 0.132, 0.7686, 0.8021], ["Zr", 0.2608, 0.3093, 0.5355], ["O", 0.2351, 0.3618, 0.8707], ["Zr", 0.6482, 0.5258, 0.5138], ["O", 0.0911, 0.269, 0.5791], ["O", 0.1199, 0.4982, 0.8156], ["O", 0.3315, 0.4678, 0.592], ["O", 0.9381, 0.329, 0.8971], ["O", 0.8052, 0.7975, 0.6963], ["O", 0.158, 0.9635, 0.6941], ["O", 0.6933, 0.7596, 0.3973], ["O", 0.124, 0.7756, 0.6123], ["Zr", 0.1598, 0.4777, 0.6137], ["O", 0.0146, 0.4307, 0.2995], ["O", 0.5212, 0.5745, 0.4747], ["Zr", 0.6339, 0.4625, 0.8041], ["O", 0.3872, 0.6586, 0.4156], ["Si", 0.6811, 0.0621, 0.6113], ["O", 0.2979, 0.6484, 0.6497], ["O", 0.4738, 0.4405, 0.3799], ["O", 0.4916, 0.1819, 0.7178], ["Zr", 0.9439, 0.6028, 0.6026], ["O", 0.163, 0.6487, 0.3637], ["O", 0.6734, 0.5354, 0.7373], ["Si", 0.9665, 0.1096, 0.5884], ["Zr", 0.8374, 0.7106, 0.4127], ["Si", 0.2503, 0.384, 0.7167], ["O", 0.878, 0.1137, 0.7224], ["O", 0.2983, 0.0561, 0.7859], ["O", 0.7275, 0.1846, 0.4451], ["O", 0.9126, 0.7926, 0.5791], ["O", 0.2362, 0.118, 0.3692], ["O", 0.6077, 0.3055, 0.5063], ["O", 0.5245, 0.0175, 0.7791], ["Zr", 0.1083, 0.9095, 0.7621], ["Si", 0.9336, 0.8635, 0.5254], ["O", 0.9838, 0.0126, 0.6286], ["O", 0.7184, 0.8617, 0.2793], ["Zr", 0.3393, 0.544, 0.8109], ["O", 0.2123, 0.3369, 0.7728], ["O", 0.4935, 0.8323, 0.7117], ["H", 0.0807, 0.5008, 0.2777], ["H", 0.8504, 0.1074, 0.2166], ["H", 0.4682, 0.6405, 0.1995], ["H", 0.7878, 0.4313, 0.2003], ["H", 0.4064, 0.7386, 0.8818], ["H", 0.289, 0.315, 0.8668], ["H", 0.3878, 0.6109, 0.9133], ["H", 0.839, 0.2839, 0.9037]]}, "definitions": "The barrier for holes is the channel's valence edge less the insulator's, and that for electrons is the insulator's conduction edge less the channel's. By our own rule, the glass's valence edge passes over one filled level for every 20 anions, which in oxides usually puts it 0.2 to 0.7 eV under the highest, and with nitrogen can put it further. Its conduction edge passes over up to as many empty levels that are spread over fewer than ten atoms.", "run_times": ["r²SCAN and HSE06 on the channel in our DFT code, 2 runs (3 to 12 atoms): 22 to 28 s each on 16 vCPUs (AMD EPYC, Intel Xeon).", "melt, quench and vibrations of the glass with PET-MAD, 6 runs (105 atoms): 1,181 to 1,304 s each on 4 vCPUs (Intel Xeon).", "r²SCAN relaxation of the glass in our DFT code, 6 runs (105 atoms): 92 to 478 s each on 16 vCPUs (AMD EPYC, Intel Xeon).", "levels of the glass in our DFT code, once with HSE06 and twice with dielectric-dependent PBE0, 6 runs (105 atoms): 206 to 408 s each on 16 vCPUs (AMD EPYC, Intel Xeon).", "melt and quench of the film with PET-MAD, 16 runs (132 atoms): 2,262 to 4,418 s each on 4 vCPUs (AMD EPYC).", "relaxation of the sheet on the film with PET-MAD and D3, 16 runs (168 atoms): 488 to 730 s each on 4 vCPUs (AMD EPYC).", "r²SCAN+rVV10 relaxation of the stack in our DFT code, 16 runs (168 atoms): 62 to 149 s each on 16 vCPUs (AMD EPYC)."]}